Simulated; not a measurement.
{"formula": "CuAmOTe", "space_group": "P4/nmm", "property": "Bader charges", "method": {"name": "r²SCAN, with Bader's analysis of the density", "program": "our DFT code", "known_error": "In our tests on over 100 crystals, our DFT code's and VASP's mean charges of an element differed by 0.01 e in the median, and by about 0.3 e at most, in perchlorates, where our DFT code's match a calculation with all the electrons."}, "notes": ["A Bader charge is not an oxidation state: in a salt it's usually smaller, and in an alloy it also counts how the atoms share the space.", "Our own script averages the atoms' charges, and gives any maximum of the density on a bond between two like atoms of a non-metal or metalloid to those atoms.", "Electrons between the atoms, as in an electride, count as an atom's unless the density has a maximum there.", "The values leave out spin–orbit coupling.", "The remaining notes are on the crystal's structure and ground state.", "Nearly all the compounds of Am from which the hull is built are copies of like elements' compounds, so a missing competing phase is likelier than usual.", "A partly filled 5f shell has several states in r²SCAN, and a calculation can end in one that is up to 0.1 eV per atom above the lowest, with another gap and another ranking of the magnetic orders. In our tests, r²SCAN's volumes for metals with moments on americium ran from 4 to 15% too large. In our tests against measurement, r²SCAN bound trivalent americium too weakly, by about 0.8 eV for each Am atom, and tetravalent by 0.4. So it can make americium divalent where it really isn't.", "The ground state's moments on americium are the spins alone, without the orbital moments that spin–orbit coupling brings. In trivalent americium, the usual kind, the orbital moment cancels the spin, so americium may really have no moment.", "DFT can miss strong correlation in the 5f bands of americium, so the real states at the Fermi level may be quite different.", "r²SCAN can give a metal moments that are too large, or that the real one lacks, and can choose the wrong order."], "caution": "The crystal's structure or ground state is in some doubt; see the notes after the results.", "structure": {"origin_choice": 2, "cell": {"a": 4.049, "c": 9.613}, "sites": [["Cu", "2a", 0.75, 0.25, 0], ["Am", "2c", 0.25, 0.25, 0.3786], ["O", "2b", 0.75, 0.25, 0.5], ["Te", "2c", 0.25, 0.25, 0.825]], "relaxed_in": "r²SCAN", "starting_structure": "a guess, made by putting other elements into another crystal's structure, with its cell estimated from like compounds, by learned potentials and a fit to DFT's volumes"}, "values": {"mean_charges_e": {"Cu": 0.24, "Am": 1.86, "O": -1.31, "Te": -0.78}, "mean_basin_volumes_Å3": {"Cu": 14.3, "Am": 19.7, "O": 12.6, "Te": 32.2}}, "ground_state": {"method": "r²SCAN", "program": "our DFT code", "energy_above_hull_meV_per_atom": 10, "magnetic_order": "ferromagnetic"}, "notes_on_the_results": {"notes": ["The remaining notes are on the crystal's structure and ground state.", "Spin–orbit coupling takes the ground state's density of states at the Fermi level from 0.53 to 0.72 per eV per atom. So large a change may come from a sharp peak, and is then unreliable."]}, "run_times": {"this_property": ["Our DFT code, r²SCAN single point with Bader charges (8 atoms, 576 k-points, spin-polarised): 2.0 min on 4 vCPUs (Intel Xeon)."]}}